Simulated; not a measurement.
{"property": "XPS core-level shifts at a defect", "host": "monoclinic ZrO₂", "formula": "ZrO2", "space_group": "P2_1/c", "defect": "Ge on a site of Zr next to Ta on a site of Zr", "symbol": "Ge_Zr–Ta_Zr(+1)", "charge": 1, "series": ["Core-level shifts of Ge in monoclinic ZrO₂", "Core-level shifts of Ta in monoclinic ZrO₂", "Core-level shifts of the host's atoms around a guest on a site of Zr next to Ta on a site of Zr in monoclinic ZrO₂"], "method": "Every value is calculated by DFT, and not measured, in the plane-wave PAW program VASP 6.6.1. The cell has 144 sites, on a lattice from r²SCAN in our DFT code, with one mean-value k-point, a cutoff of 410 eV, a finer grid for the density than usual and the PAW files Ge_d_GW, O, Ta_pv and Zr_sv. The start is the lowest state of this charge in an earlier search of many sites, shapes and spins, in r²SCAN and HSE06. Its relaxation is in the meta-GGA r²SCAN, as a closed shell. That state's bonds, charges and core levels are used to choose at most three atoms, within 5.5 Å of the defect. On that structure, r²SCAN, the screened hybrid HSE06 and the GGA PBEsol give each one's binding energy as the difference of two total energies (ΔSCF), without and with a whole core hole. Its electron leaves the cell, the valence electrons relax, and the atoms and the other core electrons are held. The hole has no spin, and there is no spin–orbit coupling. Such an energy holds a constant of the PAW file, so only its shift is given, from a reference in the same supercell. Our own code aligns each cell with the perfect one by its far atoms' core levels, and takes out the potential of a charged defect's images, as Kumagai and Oba's point charges (Phys. Rev. B 89, 195205) in the crystal's calculated static permittivity. Bader charges are from critic2, with the smooth valence density summed in the whole density's basins, so they can differ from all-electron ones. The warm-ups start from neutral atoms' density, which in a charged cell draws a harmless warning from VASP's mixer (BRMIX).", "definitions": "A positive shift is to a higher binding energy. It's that between two peaks of one sample, with one Fermi level, in the limit of few defects. A defect that moves the Fermi level also moves all the peaks together, which isn't counted. A charged defect's own potential is counted, with no screening by free carriers or by a nearby defect of the other sign. The initial-state part is from the Kohn–Sham core level in the ground state, and the screening part is the rest, which is negative where the electrons screen the hole better than at the reference. The final state is the one that an SCF with a closed shell reached, and there are no satellites, widths or intensities. Few atoms lie beside a dilute defect, so a shift doesn't show that its peak could be seen. A small v is a vacancy.", "lab_check": "This method missed its lab check, whose mark was a mean miss of 25%. On 36 shifts of a host's atom with one or two known bonds changed, r²SCAN's mean miss was 0.63 eV, or 56% of the measured shifts' mean size (59% in HSE06 and 52% in PBEsol). Of the 34 that were measured at 0.3 eV or more, it gave 33 the right sign and 1 almost no shift, but it gave the smaller shift of Si–H in silicon the wrong sign. All are lines of O, C, Si, Ge or As, so no metal's line was checked, and none was measured at a lone defect in a bulk crystal. They are of the same bond at a surface, at an interface or in a film, where its strain, screening and charge differ. Our shift was too large in 13 of the 14 where our defect was charged (mostly O–H), and too small in 15 of the 22 where it was neutral. On 6 shifts between two forms of a guest, mostly in heavily doped or implanted samples, r²SCAN's mean miss was 2.55 eV (89%), with every sign right. Most of that miss is from two shifts in SiO₂ between forms of opposite charge, which it made about 2.5 times too large.", "known_error": "In our tests in r²SCAN, a cell about twice as large moved 35 shifts at 16 charged defects by a mean 0.02 eV (1.5% of their mean size) and at most 0.08, and 12 shifts at 6 neutral ones by a mean 0.04 eV (6%) and at most 0.15, at a deep defect in silicon. A cutoff of 600 eV with harder PAW files for the light elements moved 20 shifts by a mean 0.01 eV (0.7%). Like atoms' core levels in the perfect cells differ by up to 0.04 eV, and mostly by under 0.01, so a shift of under 0.1 eV means little. Searching 61 defects again, with three times the random moves, found a lower state at 7 of their 183 stable charges (4%).", "notes": ["In our test on one pair of gas molecules, the frozen core of this PAW file for Ta made the Ta 4f shift 16% larger than all-electron ΔSCF's in PySCF."], "lines": [{"line": "Ge 2p", "atom": "Ge1", "which": "the defect's own Ge", "neighbours_in_r²SCAN": "6 O at 1.86 to 2.17 Å", "Bader_charge_in_r²SCAN_e": 2.48, "against": "the line of Ge_Zr(0) in the same crystal", "shift_eV": {"r²SCAN": 0.16, "HSE06": 0.17, "PBEsol": 0.16}, "agreement_between_methods": "The three methods agree on the sign. They span 0.01 eV, or 6% of their mean size.", "parts_in_r²SCAN_eV": {"initial_state": 0.16, "screening": 0.0}, "alignment_and_images_included_in_r²SCAN_eV": 0.09, "reference_sites_in_r²SCAN": [{"neighbours": "6 O at 1.86 to 2.18 Å", "Bader_charge_e": 2.47}]}, {"line": "Ta 4f", "atom": "Ta2", "which": "the defect's own Ta", "neighbours_in_r²SCAN": "7 O at 1.94 to 2.28 Å", "Bader_charge_in_r²SCAN_e": 2.94, "against": "the line of Ta_Zr(+1) in the same crystal", "shift_eV": {"r²SCAN": -0.22, "HSE06": -0.23, "PBEsol": -0.21}, "agreement_between_methods": "The three methods agree on the sign. They span 0.02 eV, or 9% of their mean size.", "parts_in_r²SCAN_eV": {"initial_state": -0.22, "screening": 0.0}, "alignment_and_images_included_in_r²SCAN_eV": -0.11, "reference_sites_in_r²SCAN": [{"neighbours": "7 O at 1.94 to 2.22 Å", "Bader_charge_e": 2.95}]}, {"line": "O 1s", "atom": "O4", "which": "the O whose bonds the defect changes most, or one of several such, which is on or near a site of its own, 1.9 Å from the nearest part of the defect", "neighbours_in_r²SCAN": "1 Ge at 1.93 Å, 1 Ta at 2.11 Å and 1 Zr at 2.22 Å", "Bader_charge_in_r²SCAN_e": -1.28, "against": "the line of O on the same kind of site in the perfect crystal", "shift_eV": {"r²SCAN": 0.58, "HSE06": 0.6, "PBEsol": 0.54}, "shift_from_the_mean_line_of_all_its_sites_eV": {"r²SCAN": 0.35, "HSE06": 0.35, "PBEsol": 0.32}, "agreement_between_methods": "The three methods agree on the sign. They span 0.06 eV, or 10% of their mean size.", "parts_in_r²SCAN_eV": {"initial_state": 0.65, "screening": -0.07}, "alignment_and_images_included_in_r²SCAN_eV": -0.01, "reference_sites_in_r²SCAN": [{"share": 0.5, "neighbours": "4 Zr at 2.15 to 2.27 Å", "Bader_charge_e": -1.36, "shift_from_the_mean_eV": 0.22}, {"is_this_atom's": true, "share": 0.5, "neighbours": "3 Zr at 2.05 to 2.16 Å", "Bader_charge_e": -1.3, "shift_from_the_mean_eV": -0.22}]}], "structure_in_r²SCAN": {"shape": "One Ge lies on a 7-fold site of Zr, with 6 O at 1.86 to 2.17 Å. One Ta lies on a 7-fold site of Zr, with 7 O at 1.94 to 2.28 Å. Those two atoms are 3.57 Å apart.", "largest_force_eV_per_Å": 0.04, "triplet_above_the_closed_shell_at_this_structure_and_k_point_eV": 4.11, "nearest_and_most_shifted_atoms": {"columns": "atom, x, y and z (Å from the defect's middle), Bader charge (e), and initial-state shift (eV; Ge 2p, O 1s, Ta 4f and Zr 3d) from its own site in the perfect crystal, or for one of the defect's own atoms from its reference", "rows": ["Ge1 0.137 1.091 -1.406 +2.48 +0.16", "Ta2 -0.137 -1.091 1.407 +2.94 -0.22", "O3 -1.400 2.123 -1.559 -1.30 +0.37", "O4 -0.751 -0.342 -0.471 -1.28 +0.65", "O5 0.918 2.166 -0.008 -1.32 +0.38", "O6 -0.528 0.373 -3.069 -1.30 +0.36", "O7 -1.339 0.270 2.097 -1.25 +0.59", "O8 1.509 -0.313 0.695 -1.25 -0.04", "O9 1.663 0.025 -2.032 -1.33 +0.28", "O10 -1.755 -2.201 1.041 -1.27 +0.47", "O11 0.466 -2.548 2.725 -1.33 +0.41", "O12 1.288 2.573 -2.500 -1.33 +0.11", "O13 0.901 -0.097 3.073 -1.33 +0.28", "O14 0.880 -2.719 0.169 -1.34 +0.12", "Zr15 -2.251 1.474 -3.476 +2.67 +0.08", "Zr16 0.649 -1.146 -3.834 +2.67 +0.20", "Zr17 -2.581 -1.534 -0.841 +2.68 +0.46"]}, "references": {"Ge_Zr(0)": "One Ge lies on a 7-fold site of Zr, with 6 O at 1.86 to 2.18 Å.", "Ta_Zr(+1)": "One Ta lies on a 7-fold site of Zr, with 7 O at 1.94 to 2.22 Å."}, "primitive_cell_Å": ["5.1534 0.0000 -0.0098", "0.0000 5.2249 0.0000", "-0.8617 0.0000 5.2606"], "supercell_matrix": [[-1, -2, -1], [1, -2, 1], [-2, 1, 1]], "nearest_image_Å": 12.5}, "run_times": ["r²SCAN relaxation in VASP, with core levels and a triplet's single point, 3 runs (144 atoms): 1,178 to 1,751 s each on 16 vCPUs (AMD EPYC, Intel Xeon).", "r²SCAN relaxation of the perfect cell in VASP, with core levels (144 atoms): 244 s on 16 vCPUs (Intel Xeon).", "r²SCAN single point in VASP, and its Bader charges in critic2, 4 runs (144 atoms): 326 to 491 s each on 16 vCPUs (AMD EPYC, Intel Xeon).", "r²SCAN single points without a core hole and with each, in VASP, from a semilocal warm-up, 4 runs (144 atoms): 399 to 669 s each on 16 vCPUs (AMD EPYC, Intel Xeon).", "HSE06 single point without a core hole, in VASP, from a semilocal warm-up, 4 runs (144 atoms): 681 to 1,249 s each on 16 vCPUs (AMD EPYC, Intel Xeon).", "HSE06 single point with a core hole, in VASP, from a semilocal warm-up, 7 runs (144 atoms): 877 to 2,052 s each on 16 vCPUs (AMD EPYC).", "PBEsol single points without a core hole and with each, in VASP, from a semilocal warm-up, 4 runs (144 atoms): 310 to 614 s each on 16 vCPUs (AMD EPYC).", "PBEsol single point without a core hole, in VASP, from a semilocal warm-up (144 atoms): 203 s on 16 vCPUs (AMD EPYC)."]}